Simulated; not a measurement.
{"formula": "NaBS2", "space_group": "R-3c", "property": "electronic permittivity and Born charges", "method": {"name": "HSE06 perturbation theory, with the ions held, on the structure from r²SCAN", "program": "dft", "known_error": "In our tests of HSE06 on 19 crystals without moments, the electronic permittivity was typically 2% from the measured one, and at worst 35% too low."}, "notes": ["The indices and the reflectance, at normal incidence, hold well below the gap and above the vibrations, and the polarisability is by Clausius and Mossotti's relation. A single permittivity is a mean over directions, and the single index and the reflectance follow from the mean electronic permittivity. The principal indices are listed lowest first, and the birefringence is their spread.", "Tensors have x along a and y in the plane of a and b, and a Born tensor is that of the atom at its site's listed position, with a row for each direction of the field. An element's sites are numbered in the structure's order.", "The structure's stability wasn't tested in HSE06.", "The remaining notes are on the crystal's structure and ground state.", "The gap in r²SCAN is typically 20 to 30% too narrow, by our tests."], "values": {"electronic_permittivity": 3.76, "refractive_index": 1.94, "principal_refractive_indices": [1.704, 2.046, 2.046], "birefringence": 0.342, "reflectance_below_the_gap": 0.102, "electronic_polarisability_Å3_per_formula_unit": 9.37, "electronic_permittivity_tensor": [[4.19, 0, 0], [0, 4.19, 0], [0, 0, 2.9]], "born_charges_e": [{"site": "Na", "mean": 1.26, "tensor": [[1.05, 0, 0], [0, 1.61, 0.07], [0, -0.02, 1.14]]}, {"site": "B", "mean": 1.5, "tensor": [[2.69, 0, 0], [0, 1.6, -0.06], [0, -0.03, 0.21]]}, {"site": "S1", "mean": -1.64, "tensor": [[-2.78, 0, 0], [0, -1.16, 0.01], [0, 0.08, -0.98]]}, {"site": "S2", "mean": -1.12, "tensor": [[-0.9, 0, 0], [0, -2.1, -0.08], [0, -0.02, -0.36]]}]}, "structure": {"cell": {"a": 15.09, "c": 7.475}, "sites": [["Na", "18e", 0.4624, 0, 0.25], ["B", "18e", 0.1182, 0, 0.25], ["S", "18e", 0.2354, 0, 0.25], ["S", "18e", 0.8764, 0, 0.25]], "relaxed_in": "r²SCAN", "starting_structure": "a measured one from the Crystallography Open Database"}, "ground_state": {"method": "r²SCAN", "program": "dft", "energy_above_hull_meV_per_atom": 3, "magnetic_order": "none"}, "run_times": {"this_property": ["HSE06 single point (24 atoms, 3×3×3 k-mesh): 14 s on 16 vCPUs (AMD EPYC).", "HSE06 DFPT permittivity and Born charges with their ground state (24 atoms, 3×3×3 k-mesh, further k-points of its own for the field's response): 74 s on 32 vCPUs (Intel Xeon).", "Together these used 43 vCPU-minutes."]}}